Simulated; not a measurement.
{"formula": "Yb2CuGe4O12", "space_group": "P-1", "property": "effective masses", "method": {"name": "r²SCAN without spin–orbit coupling or phonons, as the bare bands' conductivity masses, averaged over each edge's carriers at 300 K", "program": "The DFT code and BoltzTraP2 26.3.1"}, "notes": ["A carrier's mass is the harmonic mean over directions.", "The distance to the next band is the least at one k-point, among the states within 0.1 eV of the edge.", "A density-of-states mass is that of one band with both spins which would hold as many carriers.", "Spin–orbit coupling on its heavy atoms can change the masses markedly.", "The moments are held in their order, which a real crystal may have lost at 300 K. Another order, even of nearly the same energy, can halve or double a heavy mass.", "Values are capped at 50 mₑ. A heavier mass is only rough, and the interpolation's noise can make it far too light.", "Coordinates of k are in the reciprocal axes of the conventional cell.", "The remaining notes are on the crystal's structure and ground state.", "r²SCAN binds trivalent Yb too weakly, by about 0.6 eV for each Yb atom beyond its usual error, and divalent YbCl₂ by 0.4, in our tests against measurement. It also puts Yb's filled 4f levels too high, which narrows the gap of a compound of divalent Yb or closes it. r²SCAN binds monovalent Cu in oxides too weakly against divalent Cu and the metal, by about 0.1 eV for each Cu atom in our test against measurement. So it makes Cu₂O unstable against CuO and Cu, though the real one is stable.", "Beside the open 4f shell of trivalent Ce, Eu or Yb, the gap in r²SCAN usually opens at the 4f levels, and was 4 to 8 times too narrow in our tests on five oxides.", "r²SCAN can choose the wrong magnetic order, or give one to a crystal that really has none."], "caution": "Some of these results are doubtful; see the notes after them.", "values": {"electron_mass_mₑ": "over 50", "electron_masses_by_direction_mₑ": {"at 8° from b": 50, "at 8° from the normal to the ab plane": "over 50", "at 4° from the normal to the bc plane": "over 50"}, "electron_density_of_states_mass_mₑ": 20, "effective_density_of_conduction_states_at_300_K_per_cm3": 2.2e+21, "conduction_bottom_at": "zone-boundary point k = (0.5, 0.5, 0.5)", "distance_to_the_next_conduction_band_of_its_spin_eV": 0.05, "distance_to_the_conduction_bottom_of_the_other_spin_eV": 1.25, "hole_mass_mₑ": 3.6, "hole_masses_by_direction_mₑ": {"at 21° from [1−11]": 1.8, "at 15° from [10−1]": 4.2, "at 13° from b": 28}, "hole_density_of_states_mass_mₑ": 3.9, "effective_density_of_valence_states_at_300_K_per_cm3": 2e+20, "valence_top_at": "zone-boundary point k = (0.5, 0, −0.5)", "distance_to_the_next_valence_band_of_its_spin_eV": 0.24, "distance_to_the_valence_top_of_the_other_spin_eV": 0.21}, "structure": {"cell": {"a": 4.934, "b": 7.105, "c": 7.798, "alpha": 66.87, "beta": 87.61, "gamma": 77.63}, "sites": [["Yb", "2i", 0.0458, 0.7695, 0.4528], ["Cu", "1a", 0, 0, 0], ["Ge", "2i", 0.4206, 0.382, 0.7904], ["Ge", "2i", 0.4616, 0.1639, 0.2235], ["O", "2i", 0.2505, 0.0142, 0.7973], ["O", "2i", 0.2234, 0.4241, 0.5955], ["O", "2i", 0.2494, 0.7709, 0.1949], ["O", "2i", 0.2681, 0.3016, 0.008], ["O", "2i", 0.2258, 0.0661, 0.3891], ["O", "2i", 0.4024, 0.6587, 0.7141]], "relaxed_in": "r²SCAN", "starting_structure": "a calculated one from the Materials Project"}, "ground_state": {"method": "r²SCAN", "program": "dft", "energy_above_hull_meV_per_atom": 46, "magnetic_order": "ferrimagnetic", "kind_of_order_is_decided_in_this_method": false}, "notes_on_the_results": {"notes": ["Electrons, whose edge lies at the zone-boundary point k = (0.5, 0.5, 0.5): 49.8 mₑ at 8° from b, 190 at 8° from the normal to the ab plane and 660 at 4° from the normal to the bc plane, with a harmonic mean of 110. Their density-of-states mass, that of one band with both spins which would hold as many carriers as all their valleys do, is 20.0 mₑ. At the edge's own wavevector, the next band of its spin lies 0.14 eV higher. Among the states within 0.1 eV of the edge, that vertical distance falls to about 0.05 eV. The other spin's edge lies about 1.25 eV higher.", "HSE06 puts the conduction bottom near k = (−0.2, 0.25, 0.55), so the electrons' masses may differ from these.", "The gap of these bands, 0.64 eV, is well under HSE06's, 4.31, but HSE06 can overstate the gaps of such compounds, so either may be the nearer.", "The remaining notes are on the crystal's structure and ground state.", "The magnetic order is undecided, since the lowest states are too close to rank with confidence."], "on_the_method": {"known_error": "We have no test on magnets or on bands as narrow as its electrons' and holes', whose masses depend strongly on the functional, and whose real carriers often hop as small polarons."}}, "run_times": {"this_property": ["r²SCAN single point with band energies, 5 runs (19 atoms, 160 k-points, spin-polarised): from 3.4 min (bands at 128 k-points) to 4.5 min (bands at 320 k-points) on 16 vCPUs (AMD EPYC), summing to 19 min.", "BoltzTraP2, band interpolation and Boltzmann transport (19 atoms, 9 bands, 428 irreducible k-points): 12 s on 4 vCPUs (AMD EPYC).", "Together these used 5.2 vCPU-hours."]}}